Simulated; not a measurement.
{"formula": "AuIn2", "space_group": "P2_1/m", "property": "orbital make-up of the electronic states", "method": {"name": "r²SCAN, with Löwdin's projections of the states", "program": "our DFT code", "known_error": "In our tests on 61 crystals, our DFT code and VASP agreed within 0.05 eV on a centre and 1 point on a share nine times in ten, but another choice of orbitals often changes a share by 10 to 60% of itself, and typically moves a centre by 0.1 eV, or by 0.3 for an early metal's d and 0.7 for a metal's p."}, "notes": ["Our DFT code projects the states on free atoms' orbitals, made orthogonal by Löwdin's method, and our own script averages over energy, so counts and shares are approximate.", "A shell's centre is the mean energy of the middle 80% of its filled states, over all its element's atoms, and its marks are the means around their 10% and 90% points. Its count includes its share of the bonds, so a formally empty shell has one too.", "Energies are from the Fermi level, and states are counted down to −12 eV, or −17 for In 5s and In 5p. A shell may have gaps between its marks, so its centre is a mean and needn't be a level. Weight in a distant band can pull a mark far out, and the centre too.", "Densities of states are of both spins, and are converged to about 5%, except beside narrow peaks and in dips. Those at the Fermi level are averaged over about 0.1 eV, so beside a steep edge they take in its tail.", "The rest of the states lies in shells that aren't named, such as most elements' outer s, or in no orbital, as between the atoms. Most metals' empty p shells aren't projected on, so their neighbours' counts and shares take in part of that weight.", "These states are calculated without spin–orbit coupling, which would split Au 5d and In 5p."], "values": {"filled_shells": {"Au 5d": {"electrons_per_atom": 9.6, "centre_eV": -5.14, "lower_mark_eV": -6.1, "upper_mark_eV": -3.9}, "In 5s": {"electrons_per_atom": 1.3, "centre_eV": -5.11, "lower_mark_eV": -8.8, "upper_mark_eV": -1.1}, "In 5p": {"electrons_per_atom": 1.9, "centre_eV": -3.88, "lower_mark_eV": -8.0, "upper_mark_eV": -0.6}}, "states_at_the_fermi_level_per_eV_per_atom": 0.38, "mean_states_per_eV_per_atom_in_ranges_from_the_fermi_level": {"−1.5 to 0 eV": 0.35, "−0.3 to 0 eV": 0.35, "0 to 0.3 eV": 0.39, "0 to 1.5 eV": 0.37}, "shares_at_the_fermi_level_percent": {"In 5p": 60, "In 5s": 23, "Au 5d": 8, "the rest": 10}, "states_at_the_fermi_level_per_eV_per_atom_of_its_element": {"Au 5d": 0.089, "In 5s": 0.13, "In 5p": 0.34}}, "structure": {"cell": {"a": 7.524, "b": 4.17, "c": 8.597, "beta": 90.58}, "sites": [["Au", "2e", 0.254, 0.25, 0.3656], ["Au", "2e", 0.7583, 0.25, 0.132], ["In", "2e", 0.3668, 0.25, 0.0629], ["In", "2e", 0.4577, 0.25, 0.6623], ["In", "2e", 0.8646, 0.25, 0.4382], ["In", "2e", 0.9571, 0.25, 0.8383]], "relaxed_in": "r²SCAN", "starting_structure": "a calculated one from the Materials Cloud three-dimensional crystals database, as copied in the data set Massive Atomic Diversity"}, "ground_state": {"method": "r²SCAN", "program": "our DFT code", "energy_above_hull_meV_per_atom": 114, "magnetic_order": "none"}, "notes_on_the_results": {"notes": ["Within 1.5 eV of the Fermi level the density of states, per eV and atom and averaged over about 0.1 eV, is highest (0.40) at +0.45 eV. Within 1.5 eV of the Fermi level it is lowest (0.33) at −1.10 eV.", "The remaining notes are on the crystal's structure and ground state.", "The crystal lies 114 meV per atom above another structure of this formula, a measured one (COD 9009001) in space group Fm-3m."]}, "run_times": {"this_property": ["Our DFT code, r²SCAN single point with density of states (12 atoms, 180 k-points, 1,152-point k-mesh for the density of states): 35 s on 16 vCPUs (AMD EPYC)."]}}